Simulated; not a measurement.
{"step": "CCHCHCHCCC* → CCHCHCHC* + C2*", "face": "NiAl(110)", "about": "Part of a network of reactions for the thermal atomic layer deposition of NiAl on itself. The slab was cut from the crystal at rev-vdW-DF2's lattice (a = 2.881 Å), and is 6.2 Å thick, with its lowest 50% of atoms held and Al and Ni outermost. In rev-vdW-DF2 it had the lowest surface energy of 8 endings of 5 low-index faces that aren't polar, each in its smallest cell, at chemical potentials midway between those of the film's equilibria with its two neighbouring solids. In rev-vdW-DF2's tests of this slab with Cl, CO and an adatom, a finer k-mesh than the energies' moved an energy of adsorption by up to 0.02 eV (1.2%), a wider cell (where the site was the same) by 0.01 eV (1.1%), and more held layers by 0.04 eV (2.9%), where the percentages are of those energies' mean size.", "method": "Plane-wave PAW DFT in our DFT code. rev-vdW-DF2 made the structures and vibrations, from starts that learned potentials proposed, and r²SCAN+rVV10, optB88-vdW and RPBE are single points on those structures. optB88-vdW is close kin to rev-vdW-DF2, so their agreement shows little, and RPBE has no dispersion, so it binds large fragments too weakly. A star marks what is adsorbed. Each fragment is alone in its cell on a clean face, where a film that grows is crowded and rough. Energies are electronic, with no zero-point energy unless they say so. The slab is Al32Ni32, with its lowest 32 atoms held, in a cell of 0.94 nm² by 25 Å, with a dipole correction. Its k-mesh is 2×2 shifted for structures and 3×3 for energies, which are extrapolated from a Gaussian smearing of 0.2 eV. Each energy had a search for lower electronic states. rev-vdW-DF2's also tested for a magnet, and the other methods have spin only where it found one. Wavenumbers are with the slab held still, so by the reduced mass the stretch of a bond to one of its atoms is too low, by up to about half where that atom is much the lighter. Reactants and products are each at their lowest found, and apart, from runs that aren't among those timed here. Atoms count as bonded within 1.22 times the sum of their covalent radii plus 0.1 Å, and hollows of different stacking aren't told apart.", "search": "The learned potential PET-MAD began 18 scans and 40 guesses with the bonds half made, and refined the lowest, which it also tried at 24 other places. Another learned potential climbed from 32 copies of the lowest tops. DFT tried 2 of the lowest paths, and a lower one may exist. Moves between sites and conformers are taken to be faster than the step. One calculator jumped between all these structures, which is the likely cause of any warning on its trajectory's energy.", "known_errors": ["Against 15 barriers of small molecules on Ru, Rh, Ir and NiAl, derived from measurements (three are those of functionals that match molecular beams, one of them RPBE), the mean absolute error was 0.41 eV (46% of the mean size) in rev-vdW-DF2, 0.50 (55%) in r²SCAN+rVV10, 0.35 (39%) in optB88-vdW and 0.16 (18%) in RPBE. On average rev-vdW-DF2 put the 7 from the gas 0.56 eV (77%) too low, the 5 splittings on the surface 0.29 eV (31%) too low and the 3 recombinations 0.28 eV (22%) too high. In rev-vdW-DF2, 29 differences between them of over 0.2 eV (0.87 on average) were 58% off, and 86% had the right sign. So rev-vdW-DF2 missed our pass mark (0.2 eV and 25%, with differences under 50% off and 85% right in sign). RPBE met it. Trends between faces are barely tested. No measured case had a halogen, a precursor or a large ligand, or was on Mo or a silicide.", "A random 162 steps were searched again on PET-MAD alone, about three times as hard and from another seed. In rev-vdW-DF2 its top was over 0.1 eV lower (about 14% of a typical barrier) in 24, and that much higher in 11. Only 10 of the lower ones were converged saddles that lead to the products, and those were at most 0.5 eV lower.", "As a test of the program alone, VASP made r²SCAN+rVV10 single points on the same structures for 1099 steps of smaller fragments without spin. Its barriers differed from our DFT code's by a mean 0.004 eV (0.6% of their mean size), and by at most 0.03."], "outcome": "The top is a saddle that was converged on DFT's forces, with a negative curvature along its mode. DFT relaxations from its two sides gave the structures before and after it. Those could stop at 0.05 eV/Å, so either may be a shelf and no true minimum.", "top_above_the_reactants_eV": {"rev-vdW-DF2": 1.01, "r²SCAN+rVV10": 0.96, "optB88-vdW": 1.04, "RPBE": 1.15, "range": "0.19 eV, 18% of their mean size (0.08 eV without RPBE)"}, "reaction_energy_eV": {"rev-vdW-DF2": -0.13, "r²SCAN+rVV10": -0.27, "optB88-vdW": -0.17, "RPBE": -0.09, "range": "0.18 eV, 109% of their mean size (0.14 eV without RPBE)", "signs": "agree"}, "rates": {"about": "By transition-state theory, at kT/h over the highest in free energy of the top and the two sides, with no tunnelling, diffusion or count of equivalent paths. Where two fragments meet, a constant is per site, and is to be multiplied by both coverages. The adsorbate's atoms vibrate harmonically on a rigid slab, with imaginary modes and those under 50 cm⁻¹ raised to that, which understates the entropy of what is loosely bound.", "°C": [200, 300, 400], "forward": {"rev-vdW-DF2_zero_point_change_to_the_top_eV": -0.07, "rev-vdW-DF2_prefactor_over_the_top_at_300_°C_per_s": "9.0e+12", "log10_rate_constant_per_s": {"rev-vdW-DF2": [2.8, 4.6, 5.9], "r²SCAN+rVV10": [3.4, 5.1, 6.3], "optB88-vdW": [2.6, 4.4, 5.7], "RPBE": [1.4, 3.5, 4.9], "range": [2.0, 1.6, 1.4], "range_without_RPBE": [0.8, 0.7, 0.6]}}, "backward": {"rev-vdW-DF2_zero_point_change_to_the_top_eV": -0.03, "rev-vdW-DF2_prefactor_over_the_top_at_300_°C_per_s": "8.7e+12", "log10_rate_constant_per_s": {"rev-vdW-DF2": [1.1, 3.2, 4.7], "r²SCAN+rVV10": [0.1, 2.4, 4.0], "optB88-vdW": [0.4, 2.6, 4.2], "RPBE": [0.1, 2.4, 4.0], "range": [1.0, 0.8, 0.7], "range_without_RPBE": [1.0, 0.8, 0.7]}}}, "in_rev-vdW-DF2": {"apart": {"CCHCHCHCCC*": "C to 1 Al and 2 Ni; C to 1 Ni; C to 1 Al and 1 Ni; C to 2 Al and 2 Ni", "CCHCHCHC*": "C to 1 Al and 2 Ni; C to 2 Al and 2 Ni", "C2*": "C to 1 Al and 2 Ni (×2)"}, "along_the_path": {"before": {"eV_against_the_top_on_the_structures_mesh": -1.06, "parting_C2–C3_Å": 1.41, "bonded": "C to 1 Al and 2 Ni; C to 1 Ni; C to 1 Al and 1 Ni; C to 2 Al and 2 Ni"}, "top": {"eV_against_the_top_on_the_structures_mesh": 0.0, "parting_C2–C3_Å": 2.05, "bonded": "C to 2 Al and 2 Ni (×2); C to 1 Al and 1 Ni; C to 1 Al and 2 Ni"}, "after": {"eV_against_the_top_on_the_structures_mesh": -1.05, "parting_C2–C3_Å": 3.04, "bonded": "C to 1 Al and 2 Ni (×3); C to 2 Al and 2 Ni"}}, "at_the_top": {"bonds_to_the_slab_Å": {"C1–Ni(s)": [1.89, 2.0], "C1–Al(s)": [2.16, 2.34], "C2–Al(s)": [2.04], "C2–Ni(s)": [2.09], "C3–Ni(s)": [1.95, 1.96], "C3–Al(s)": [2.1], "C10–Ni(s)": [1.91, 1.95], "C10–Al(s)": [2.19, 2.2]}, "own_bonds_Å": {"C1–C2": 1.33, "C3–C4": 1.4, "C4–C6": 1.41, "C6–C8": 1.4, "C8–C10": 1.42}, "bader_charge_e": -3.33, "bader_charges_e": {"C1": -0.92, "C2": -0.62, "C3": -0.75, "C4": 0.01, "C6": -0.02, "C8": -0.03, "C10": -1.13}, "work_function_eV": {"clean": 4.89, "with_it": 4.48}, "d_band_centre_of_the_bonded_atoms_when_clean_eV": -1.53, "largest_move_of_a_slab_atom_Å": 0.41, "wavenumbers_cm-1": "302i 80 166 175 250 306 312 337 345 372 435 458 488 510 598 725 827 873 937 988 1125 1204 1226 1330 1425 1440 1455 2993 3048 3074", "structure_Å": "C1 0.00 0.00 0.89; C2 0.25 -1.18 1.44; C3 -1.14 -2.68 1.31; C4 -1.33 -3.02 2.66; H5 -0.74 -2.49 3.41; C6 -2.19 -4.02 3.14; H7 -2.17 -4.20 4.22; C8 -3.06 -4.81 2.38; H9 -3.63 -5.56 2.94; C10 -3.25 -4.74 0.98; Al(s) -1.62 1.15 0.03; Al(s) 1.79 -1.29 0.10; Ni(s) 0.97 1.30 -0.09; Ni(s) -1.17 -1.30 -0.09; Al(s) 0.17 -3.69 0.02; Ni(s) -2.36 -3.38 -0.04; Al(s) -4.90 -3.63 0.05; Al(s) -1.67 -5.91 0.01; Ni(s) -4.21 -6.05 -0.09"}}, "run_times": ["a search for a fragment's poses with the learned potential PET-MAD (74 atoms): 550 s on 16 vCPUs (AMD EPYC).", "a search for a step's saddles with the learned potential PET-MAD (74 atoms): 555 s on 16 vCPUs (AMD EPYC).", "rev-vdW-DF2 search for a saddle and its ends in our DFT code, with the learned potential PET-MAD choosing the steps (74 atoms): 538 s on 16 vCPUs (AMD EPYC).", "rev-vdW-DF2 relaxation of a slab in our DFT code (64 atoms): 23 s on 16 vCPUs (AMD EPYC).", "rev-vdW-DF2 single point on a slab in our DFT code, with a search for lower electronic states, 3 runs (64 to 74 atoms): 12 to 184 s each on 16 vCPUs (AMD EPYC).", "r²SCAN+rVV10 single point on a slab in our DFT code, with a search for lower electronic states, 2 runs (64 to 74 atoms): 68 to 121 s each on 16 vCPUs (AMD EPYC).", "optB88-vdW single point on a slab in our DFT code, with a search for lower electronic states, 2 runs (64 to 74 atoms): 25 to 42 s each on 16 vCPUs (AMD EPYC).", "RPBE single point on a slab in our DFT code, with a search for lower electronic states, 2 runs (64 to 74 atoms): 17 to 35 s each on 16 vCPUs (AMD EPYC).", "searches for saddles and their ends with a learned potential, and not DFT (74 atoms): 18 s on one shared H100.", "rev-vdW-DF2 force constants of an adsorbate by finite differences in our DFT code, 2 runs (74 atoms): 269 to 270 s each on 16 vCPUs (AMD EPYC)."]}